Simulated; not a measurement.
{"formula": "Ag3Au4Ge", "space_group": "I4/mmm", "property": "optical response and colour of a metal", "method": {"name": "r²SCAN", "program": "dft", "known_error": "In our tests on 21 metals, its reflectance near 633 nm missed the measured one by 4 percentage points in the median, but by 19 to 28 in copper, TiN and AuAl₂, and in an earlier test by 38 in VN."}, "notes": ["The spectrum is that of independent particles, without local fields or spin–orbit coupling. The free electrons' damping isn't calculated, but taken as 0.1 eV. The transitions between bands are smeared by 0.1 eV, and their lifetimes, which would smooth peaks and dips, are left out.", "A reflectance is a flat surface's at normal incidence, and the colour is that of its mirror reflection in daylight. They and ε are means over polarisations. The film is free-standing and has that mean ε, and the sunlight is AM1.5G. The sphere is far smaller than the wavelength, and a value for a range is a mean over photon energy.", "r²SCAN puts the filled d bands of Ag and Au too high, so any transitions from them begin too low, in a true metal by some tenths of an eV.", "The lowest plasmon is taken as the first energy at which ε₁ rises through zero with an ε₂ under 2, or under 5 if that zero is sharp."], "values": {"unscreened_plasma_energy_of_free_electrons_eV": 6.26, "least_unscreened_plasma_energy_over_polarisations_eV": 5.48, "polarisation_of_plasmon_and_onset": "across c", "lowest_plasmon_eV": null, "interband_onset_eV": null, "reflectance_percent": {"450 nm": 63, "550 nm": 69, "633 nm": 71, "650 nm": 72}, "permittivity_at_633_nm": {"ε1": -15, "ε2": 16}, "interband_ε2": {"0.5 eV": 84, "0.75 eV": 38, "1 eV": 36, "1.25 eV": 37, "1.5 eV": 22, "2 eV": 15, "3 eV": 7.4, "5 eV": 4.9}, "plasmonic_quality_−ε1/ε2_at_633_nm": 0.89, "colour_CIELAB": {"L*": 87, "a*": -2, "b*": 5, "C*": 5}, "sunlight_absorbed_by_an_opaque_piece_percent": 26, "daylight_through_a_10_nm_film_percent": 26, "width_of_hyperbolic_range_eV": 0.0, "absorption_of_a_small_sphere_in_water_um2_per_um3": {"400 to 700 nm": 21, "700 to 1350 nm": 3.3}, "mean_interband_ε2_from_800_to_2500_nm": 39}, "structure": {"cell": {"a": 4.212, "c": 15.759}, "sites": [["Ag", "2a", 0, 0, 0], ["Ag", "4e", 0, 0, 0.2486], ["Au", "8g", 0, 0.5, 0.1239], ["Ge", "2b", 0, 0, 0.5]], "relaxed_in": "r²SCAN", "starting_structure": "a calculated one from the Alexandria database"}, "ground_state": {"method": "r²SCAN", "program": "dft", "energy_above_hull_meV_per_atom": 84, "magnetic_order": "none"}, "notes_on_the_results": {"notes": ["The free electrons' plasma energy is 6.26 eV (6.6 across c and 5.5 along c). The plasmon is given for light polarised across c, where the crystal conducts best. That polarisation's ε₁ first rises through zero at 7.22 eV, but with an ε₂ of 3.2 that is too damped to count as a plasmon. With such a loss a zero counts only if its width is under a fifth of its energy, and this one's width is 4.77 eV. That polarisation has no plasmon up to 23 eV.", "For light polarised across c, the ε₂ of the transitions between bands is already over 1 at 0.3 eV, the lowest energy that is looked at, so no onset is given.", "The absorption of a small sphere of it in water has no strong, clear peak between 0.5 and 5 eV, but rises to 93 μm² per μm³ by 5 eV. The sphere's plasmon needs ε₁ near −3.5 and a small ε₂.", "From 7.22 eV to 7.78 eV, ε₁ is negative for one polarisation and positive for another. But to count as hyperbolic it has to be larger in size than ε₂ in both, and no such range is 0.05 eV wide. Within that stretch it comes nearest at 7.44 eV, where ε is 0.22 + 3.4i across c and −0.27 + 3.3i along c.", "The remaining notes are on the crystal's structure and ground state.", "The crystal's relaxation began in space group Immm with 8 atoms in the primitive cell, and ended within 0.03 Å of the higher symmetry of space group I4/mmm."]}, "run_times": {"this_property": ["r²SCAN single point with independent-particle optics (8 atoms, 400 k-points, 200-point k-mesh for the optics, 118 bands, k·p interpolation between the k-points): 82 s on 4 vCPUs (Intel Xeon)."]}}